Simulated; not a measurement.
{"formula": "C18H24N2O10S2", "space_group": "P-1", "property": "effective masses", "method": {"name": "r²SCAN+rVV10 without spin–orbit coupling or phonons, as the bare bands' conductivity masses, averaged over each edge's carriers at 300 K", "program": "The DFT code and BoltzTraP2 26.3.1"}, "notes": ["A carrier's mass is the harmonic mean over directions.", "The distance to the next band is the least at one k-point, among the states within 0.1 eV of the edge.", "A density-of-states mass gives the effective density of states at 300 K, and can lie under the conductivity mass where a band isn't parabolic.", "Values are capped at 50 mₑ. A heavier mass is only rough, and the interpolation's noise can make it far too light.", "Coordinates of k are in the reciprocal axes of the conventional cell.", "The remaining notes are on the crystal's structure and ground state.", "In a crystal of molecules, the gap in r²SCAN+rVV10 was typically 35 to 45% narrower than by G₀W₀ in our tests."], "structure": {"cell": {"a": 5.249, "b": 7.178, "c": 13.35, "alpha": 98.76, "beta": 90.47, "gamma": 97.82}, "sites": [["C", "2i", 0.0141, 0.4313, 0.2654], ["C", "2i", 0.0475, 0.5361, 0.5526], ["C", "2i", 0.0934, 0.1481, 0.8223], ["C", "2i", 0.1026, 0.4993, 0.3641], ["C", "2i", 0.1424, 0.0934, 0.633], ["C", "2i", 0.2319, 0.6697, 0.7519], ["C", "2i", 0.2714, 0.1673, 0.7345], ["C", "2i", 0.291, 0.6438, 0.5725], ["C", "2i", 0.3839, 0.709, 0.6708], ["H", "2i", 0, 0.0025, 0.8206], ["H", "2i", 0.0572, 0.7613, 0.1775], ["H", "2i", 0.1234, 0.2058, 0.9801], ["H", "2i", 0.1361, 0.4544, 0.202], ["H", "2i", 0.2095, 0.0563, 0.4901], ["H", "2i", 0.2926, 0.5805, 0.3755], ["H", "2i", 0.3411, 0.3429, 0.9235], ["H", "2i", 0.374, 0.1123, 0.9249], ["H", "2i", 0.3526, 0.3162, 0.7346], ["H", "2i", 0.4355, 0.0901, 0.7408], ["H", "2i", 0.4126, 0.6783, 0.5111], ["H", "2i", 0.4259, 0.21, 0.3157], ["O", "2i", 0.085, 0.9769, 0.3784], ["O", "2i", 0.1485, 0.7547, 0.9438], ["O", "2i", 0.2988, 0.111, 0.5576], ["O", "2i", 0.4931, 0.5677, 0.8932], ["O", "2i", 0.4543, 0.0959, 0.121], ["N", "2i", 0.2436, 0.2063, 0.9195], ["S", "2i", 0.3633, 0.7299, 0.8769]], "relaxed_in": "r²SCAN+rVV10", "starting_structure": "a measured one from the Crystallography Open Database"}, "values": {"electron_mass_mₑ": 4.5, "electron_masses_by_direction_mₑ": {"along a": 1.6, "at 9° from b": 21, "normal to the ab plane": "over 50"}, "electron_density_of_states_mass_mₑ": 5.2, "effective_density_of_conduction_states_at_300_K_per_cm3": 3e+20, "conduction_bottom_at": "zone-boundary point k = (0.5, 0, 0)", "distance_to_the_next_conduction_band_eV": 0.84, "hole_mass_mₑ": 11, "hole_masses_by_direction_mₑ": {"at 7° from [101]": 6.0, "at 6° from b": 13, "at 24° from the normal to the bc plane": 39}, "hole_density_of_states_mass_mₑ": 7.5, "effective_density_of_valence_states_at_300_K_per_cm3": 5.1e+20, "valence_top_at": "zone-boundary point k = (0.5, 0, 0)", "distance_to_the_next_valence_band_eV": 0.51}, "ground_state": {"method": "r²SCAN+rVV10", "program": "dft", "energy_above_hull_meV_per_atom": 150, "magnetic_order": "none"}, "notes_on_the_results": {"notes": ["Electrons, whose edge lies at the zone-boundary point k = (0.5, 0, 0): 1.63 mₑ along a, 21.3 at 9° from b and 140 normal to the ab plane, with a harmonic mean of 4.48. Their density-of-states mass, with all bands and valleys, is 5.20 mₑ. At the edge's own wavevector, the next band lies 0.99 eV higher. Among the states within 0.1 eV of the edge, that vertical distance falls to about 0.84 eV.", "The remaining notes are on the crystal's structure and ground state.", "Its volume ends 6% smaller than in the measured structure from which it began. The calculation leaves out thermal and zero-point expansion."], "on_the_method": {"known_error": "We have no test on crystals of molecules or on bands as narrow as its electrons' and holes', whose masses depend strongly on the functional, and whose real carriers often hop as small polarons."}}, "run_times": {"this_property": ["r²SCAN+rVV10 single point with band energies, 4 runs (56 atoms, 24 k-points): from 16 s (bands at 61 k-points) to 83 s (bands at 320 k-points) on 16 vCPUs, summing to 2.6 min.", "BoltzTraP2, band interpolation and Boltzmann transport (56 atoms, 2 bands, 312 irreducible k-points): 3 s on 4 vCPUs (AMD EPYC).", "Together these used 42 vCPU-minutes."]}}